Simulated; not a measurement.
{"formula": "W3MnB4", "space_group": "Pmm2", "property": "magnetic moments under pressure", "method": {"name": "r²SCAN, from cells of slightly less and more volume with the shape and atoms relaxed, at 0 K", "program": "dft", "known_error": "In our tests of r²SCAN on three strongly magnetic metals, the net moment's fall with pressure was within 12% of the measured one in two of them, but three times too small in YFe₂, and in 29 crystals whose d ln m/d ln V was 1 or more, another meta-GGA found no magnetic order in half, and typically differed by a factor of two in the rest."}, "notes": ["The values leave out spin–orbit coupling.", "The remaining notes are on the crystal's structure and ground state.", "r²SCAN can give a metal moments that are too large, or that the real one lacks, and can choose the wrong order."], "values": {"log_moment_slope_with_log_volume": 1.82, "hydrostatic_bulk_modulus_GPa": 317}, "structure": {"cell": {"a": 3.068, "b": 3.138, "c": 8.272}, "sites": [["W", "1a", 0, 0, 0], ["W", "1b", 0, 0.5, 0.4893], ["W", "1c", 0.5, 0, 0.7022], ["Mn", "1d", 0.5, 0.5, 0.2102], ["B", "1a", 0, 0, 0.2773], ["B", "1b", 0, 0.5, 0.7913], ["B", "1c", 0.5, 0, 0.4005], ["B", "1d", 0.5, 0.5, 0.9181]], "relaxed_in": "r²SCAN", "starting_structure": "a calculated one from the Materials Project"}, "ground_state": {"method": "r²SCAN", "program": "dft", "energy_above_hull_meV_per_atom": 5, "magnetic_order": "ferromagnetic"}, "notes_on_the_results": {"notes": ["With 2% less and more volume (steps of 0.02 in ln V), and the shape and atoms relaxed, in the same magnetic order, the pressure changes by +6.61 and −6.05 GPa, which is a bulk modulus of 317 GPa. Each 1% of volume changes a by 0.32%, b by 0.36% and c by 0.32%.", "The integral of the spin density's size, which is 0.40 μB per atom, changes by −3.61% when squeezed and by +3.68% when stretched, so d ln m/d ln V is 1.82. The net moment changes by −0.073 and +0.075 μB per formula unit."]}, "run_times": {"this_property": ["r²SCAN relaxation in a fixed cell, 6 runs (8 atoms, 1,024 k-points, spin-polarised): from 12 s (2 steps) to 66 s (4 steps) on 16 vCPUs, summing to 3.1 min."]}}